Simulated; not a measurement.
{"formula": "Cu6ZnIn", "space_group": "P-6m2", "property": "orbital make-up of the electronic states", "method": {"name": "r²SCAN, with Löwdin's projections of the states", "program": "our DFT code", "known_error": "In our tests on 61 crystals, our DFT code and VASP agreed within 0.05 eV on a centre and 1 point on a share nine times in ten, but another choice of orbitals often changes a share by 10 to 60% of itself, and typically moves a centre by 0.1 eV, or by 0.3 for an early metal's d and 0.7 for a metal's p."}, "notes": ["Our DFT code projects the states on free atoms' orbitals, made orthogonal by Löwdin's method, and our own script averages over energy, so counts and shares are approximate.", "A shell's centre is the mean energy of the middle 80% of its filled states, over all its element's atoms, and its marks are the means around their 10% and 90% points. Its count includes its share of the bonds, so a formally empty shell has one too.", "In our tests against measurement (in arXiv:1505.05245 and arXiv:2007.11150), r²SCAN put the d states of Zn and Cd 1.6 to 3.2 eV too high.", "Energies are from the Fermi level, and states are counted down to −12 eV, or −17 for Zn 3d, In 5s and In 5p. A shell may have gaps between its marks, so its centre is a mean and needn't be a level. Weight in a distant band can pull a mark far out, and the centre too.", "Densities of states are of both spins, and are converged to about 5%, except beside narrow peaks and in dips. Those at the Fermi level are averaged over about 0.1 eV, so beside a steep edge they take in its tail.", "These states are calculated without spin–orbit coupling, which would split In 5p."], "caution": "Some of these results are doubtful; see the notes after them.", "structure": {"cell": {"a": 5.274, "c": 4.276}, "sites": [["Cu", "3j", 0.5082, 0.4918, 0], ["Cu", "3k", 0.832, 0.168, 0.5], ["Zn", "1a", 0, 0, 0], ["In", "1d", "1/3", "2/3", 0.5]], "relaxed_in": "r²SCAN", "starting_structure": "a calculated one from the Open Quantum Materials Database"}, "values": {"filled_shells": {"Cu 3d": {"electrons_per_atom": 9.8, "centre_eV": -3.24, "lower_mark_eV": -4.5, "upper_mark_eV": -2.2}, "Zn 3d": {"electrons_per_atom": 10.0, "centre_eV": -7.59, "lower_mark_eV": -7.7, "upper_mark_eV": -7.1}, "In 5s": {"electrons_per_atom": 1.3, "centre_eV": -6.82, "lower_mark_eV": -9.5, "upper_mark_eV": -1.6}, "In 5p": {"electrons_per_atom": 3.0, "centre_eV": -3.96, "lower_mark_eV": -7.5, "upper_mark_eV": -0.7}}, "states_at_the_fermi_level_per_eV_per_atom": 0.28, "mean_states_per_eV_per_atom_in_ranges_from_the_fermi_level": {"−1.5 to 0 eV": 0.32, "−0.3 to 0 eV": 0.29, "0 to 0.3 eV": 0.29, "0 to 1.5 eV": 0.26}, "shares_at_the_fermi_level_percent": {"Cu 3d": 23, "In 5p": 18, "In 5s": 4, "the rest": 54}, "states_at_the_fermi_level_per_eV_per_atom_of_its_element": {"Cu 3d": 0.086, "Zn 3d": 0.007, "In 5s": 0.09, "In 5p": 0.41}}, "ground_state": {"method": "r²SCAN", "program": "our DFT code", "energy_above_hull_meV_per_atom": 35, "magnetic_order": "none"}, "notes_on_the_results": {"notes": ["Within 1.5 eV of the Fermi level the density of states, per eV and atom and averaged over about 0.1 eV, is highest (0.42) at −1.05 eV. Within 1.5 eV of the Fermi level it is lowest (0.21) at the upper end of that range.", "The rest of the states lies in shells that aren't named, such as most elements' outer s, or in no orbital, as between the atoms. At the Fermi level it is so large that the named shells are a poor description. Most metals' empty p shells aren't projected on, so their neighbours' counts and shares take in part of that weight.", "The remaining notes are on the crystal's structure and ground state.", "Another structure of this formula, one from Alexandria in space group Pmm2, lies 7 meV per atom below the crystal."]}, "run_times": {"this_property": ["Our DFT code, r²SCAN single point with density of states (8 atoms, 8×8×8 k-mesh, 15×15×15 k-mesh for the density of states): 2.4 min on 4 vCPUs (Intel Xeon)."]}}